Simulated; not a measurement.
{"formula": "CuAl6Si2", "space_group": "P-62m", "property": "plasma frequency and Fermi velocity", "method": {"name": "r²SCAN", "program": "The DFT code and BoltzTraP2 26.3.1", "known_error": "In our tests on 28 metals, its plasma frequencies missed the measured ones by 13% in the median and were mostly too high, most of all in the magnets Fe and FeSn, at 1.7 and 2.6 times the measured."}, "notes": ["BoltzTraP2 interpolated the bands from 2000 irreducible k-points. The sums over the Fermi surface are at 300 K, without spin–orbit coupling. The plasma frequency is Drude's, unscreened. All electrons are taken to have one mean free path λ, which isn't calculated. Correlations that make electrons heavier are left out."], "values": {"plasma_frequency_eV": 6.69, "rms_fermi_velocity_1e5_m_per_s": 8.96, "resistivity_times_mean_free_path_1e-16_ohm_m2": 10.7, "lowest_plasma_frequency_eV": 6.06, "highest_plasma_frequency_eV": 7.8, "resistivity_times_mean_free_path_along_best_axis_1e-16_ohm_m2": 8.44, "resistivity_times_mean_free_path_along_worst_axis_1e-16_ohm_m2": 12.4}, "structure": {"cell": {"a": 6.544, "c": 3.767}, "sites": [["Cu", "1a", 0, 0, 0], ["Al", "3f", 0.3915, 0, 0], ["Al", "3g", 0.7514, 0, 0.5], ["Si", "2d", "1/3", "2/3", 0.5]], "relaxed_in": "r²SCAN", "starting_structure": "a calculated one from the Alexandria database"}, "ground_state": {"method": "r²SCAN", "program": "dft", "energy_above_hull_meV_per_atom": 124, "magnetic_order": "none"}, "notes_on_the_results": {"notes": ["The plasma frequency is 6.06 eV in the ab plane and 7.80 along c, with a root mean square of 6.69. On their own k-mesh, these sums have 0.33 states per eV and atom at the Fermi level.", "The resistivity times λ is 12.4 × 10⁻¹⁶ Ω m² in the ab plane and 8.44 along c, with a harmonic mean of 10.7."]}, "run_times": {"this_property": ["r²SCAN single point with band energies, 2 runs (9 atoms, 396 k-points): 15 s (bands at 56 k-points) and 18 s (bands at 126 k-points) on 4 vCPUs (Intel Xeon).", "r²SCAN single point with band energies, 8 runs (9 atoms, 396 k-points): from 8 s (bands at 312 k-points) to 16 s (bands at 1,000 k-points) on 16 vCPUs (AMD EPYC), summing to 91 s.", "BoltzTraP2, band interpolation and Boltzmann transport, 5 runs (9 atoms, 9 bands): from 15 s (312 irreducible k-points) to 48 s (2,000 irreducible k-points) on 4 vCPUs (Intel Xeon), summing to 1.9 min.", "Together these used 34 vCPU-minutes."]}}